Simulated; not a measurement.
{"fragment": "MoO(OH)Br2", "formula": "MoHO2Br2", "face": "β-Mo₂N(001)", "about": "Part of a network of reactions for the thermal atomic layer deposition of Mo2N on itself. The slab was cut from the crystal at rev-vdW-DF2's lattice (a = 4.244, c = 7.987 Å), and is 10.3 Å thick, with its lowest 67% of atoms held and Mo and N outermost. In rev-vdW-DF2 it had the lowest surface energy of 12 endings with the film's own formula, of 8 low-index faces that aren't polar, each in its smallest cell. In rev-vdW-DF2's tests of this slab with Cl, CO and an adatom, a finer k-mesh than the energies' moved an energy of adsorption by up to 0.03 eV (1.3%), a wider cell (where the site was the same) by 0.01 eV (0.4%), and more held layers by 0.01 eV (0.6%), where the percentages are of those energies' mean size. In rev-vdW-DF2 3.5% of the bulk crystal's phonon modes are imaginary, down to 125i cm⁻¹, so it may distort, though this slab didn't. By that functional's static energies this ending would take up more N wherever the film is stable, so a lone fragment here binds to a face that would probably be partly covered. Vibrations are taken on a rigid slab, so by the reduced mass the stretch of a bond to one of its N, other than H's, can be a quarter or more too low. The film is taken to be this form of the crystal, though it may grow in another, or be amorphous.", "method": "Plane-wave PAW DFT. rev-vdW-DF2 made the structures and vibrations, from starts that learned potentials proposed, and r²SCAN+rVV10, optB88-vdW and RPBE are single points on those structures. optB88-vdW is close kin to rev-vdW-DF2, so their agreement shows little, and RPBE has no dispersion, so it binds large fragments too weakly. A star marks what is adsorbed. Each fragment is alone in its cell on a clean face, where a film that grows is crowded and rough. Energies are electronic, with no zero-point energy unless they say so. The slab is Mo72N36, with its lowest 72 atoms held, in a cell of 1.08 nm² by 25 Å, with a dipole correction. Its k-mesh is 2×2 shifted for structures and 3×3 shifted for energies, which are extrapolated from a Gaussian smearing of 0.2 eV. Each energy had a search for lower electronic states. rev-vdW-DF2's also tested for a magnet, and the other methods have spin only where it found one. Free molecules and solids were relaxed in rev-vdW-DF2 too, in cells and meshes of their own, and each method has one cutoff for them and the slab. Atoms count as bonded within 1.22 times the sum of their covalent radii plus 0.1 Å, and hollows of different stacking aren't told apart. Wavenumbers are with the slab held still, so by the reduced mass the stretch of a bond to one of its atoms is too low, by up to about half where that atom is much the lighter.", "search": "The learned potential PET-MAD relaxed 112 starts, which were made by docking it at random sites. It then tried 96 changes to the lowest. Another learned potential relaxed 144 more starts. DFT relaxed 2 of the proposed structures.", "known_errors": ["Against 9 binding energies of H, O and small molecules on Ru, Rh and Ir, derived from measurements, the mean absolute error was 0.33 eV (29% of the mean size) in rev-vdW-DF2, 0.49 (43%) in r²SCAN+rVV10, 0.33 (29%) in optB88-vdW and 0.29 (25%) in RPBE. In rev-vdW-DF2, all of them were too strong. RPBE's error is mostly that of NH₃ and two alkanes, which it binds too weakly or not at all. In rev-vdW-DF2, 7 differences between them of over 0.2 eV (0.61 on average) were 25% off, and 100% had the right sign. So rev-vdW-DF2 missed our pass mark (0.2 eV and 25%, with differences under 50% off and 85% right in sign). Trends between faces are barely tested. No measured case had a halogen, a precursor or a large ligand, or was on Mo or a compound.", "In all 26 whole reactions that were checked against tabulated enthalpies (of metal halides, carbonyls and RuO₄), all four methods put the way from the gaseous precursor to the film too far uphill, by a mean 1.6 to 1.9 eV a molecule (47% to 57% of the mean size). Their spread doesn't show this error, and how it's shared among the steps is unknown.", "A random 75 early fragments were searched again, about three times as hard and from another seed. In rev-vdW-DF2 that found a state over 0.1 eV lower (3% of a mean formation energy) in 6 of them, by at most 0.8 eV. The larger ones among them had had about 50 to 65 starts on PET-MAD, where later ones have 112."], "first_starts_that_became_something_else_on_PET-MAD": {"MoO(OH)Br* + Br*": 24, "MoO(OH)* + 2 Br*": 18}, "formation_energy_eV": {"reaction": "Mo(solid) + 2 HBr(g) + 2 H2O(g) → MoO(OH)Br2* + 2.5 H2(g)", "rev-vdW-DF2": -5.83, "r²SCAN+rVV10": -6.3, "optB88-vdW": -6.15, "RPBE": -4.03, "range": "2.27 eV, 41% of their mean size (0.47 eV without RPBE)", "signs": "agree"}, "in_rev-vdW-DF2": {"bonded": "Mo to 4 Mo; Br to 1 Mo (×2); O to 1 Mo (×2)", "bonds_to_the_slab_Å": {"Mo1–Mo(s)": [2.75, 2.88, 2.89, 2.9], "Br2–Mo(s)": [2.63], "Br3–Mo(s)": [2.66], "O4–Mo(s)": [2.11], "O6–Mo(s)": [2.01]}, "own_bonds_Å": {"Mo1–Br2": 2.58, "Mo1–Br3": 2.66, "Mo1–O4": 2.05, "O4–H5": 0.98, "Mo1–O6": 1.83}, "bader_charge_e": -1.24, "bader_charges_e": {"Mo1": 1.25, "Br2": -0.48, "Br3": -0.54, "O4": -1.11, "H5": 0.56, "O6": -0.93}, "work_function_eV": {"clean": 4.15, "with_it": 4.34}, "d_band_centre_of_the_bonded_atoms_when_clean_eV": -0.3, "largest_move_of_a_slab_atom_Å": 0.13, "wavenumbers_cm-1": "57 68 80 98 123 130 165 187 213 224 268 380 422 483 633 688 767 3568", "poses_and_their_eV_above_it_on_the_structures_mesh": [["Mo to 4 Mo; Br to 1 Mo (×2); O to 1 Mo (×2)", 0.0], ["Mo to 4 Mo; Br to 1 Mo (×2); O to 1 Mo (×2)", 0.18]], "structure_Å": "Mo1 0.00 0.00 1.74; Br2 1.74 1.82 2.33; Br3 -1.86 1.77 2.42; O4 -1.53 -1.35 1.85; H5 -2.35 -0.95 2.20; O6 1.25 -1.33 1.84; Mo(s) -1.56 -1.42 -0.25; Mo(s) 1.41 1.51 -0.26; Mo(s) -1.51 1.51 -0.20; Mo(s) 1.36 -1.43 -0.16"}, "run_times": ["a search for a fragment's poses with the learned potential PET-MAD (114 atoms): 1,074 s on 16 vCPUs (AMD EPYC).", "relaxations with a learned potential, and not DFT (114 atoms): 26 s on one shared H100.", "rev-vdW-DF2 relaxation of a slab, 3 runs (108 to 114 atoms): 56 to 419 s each on 16 vCPUs (AMD EPYC, Intel Xeon).", "rev-vdW-DF2 single point on a slab, with a search for lower electronic states, 3 runs (108 to 114 atoms): 35 to 748 s each on 16 vCPUs (AMD EPYC, Intel Xeon).", "r²SCAN+rVV10 single point on a slab, with a search for lower electronic states, 2 runs (108 to 114 atoms): 318 to 332 s each on 16 vCPUs (Intel Xeon).", "optB88-vdW single point on a slab, with a search for lower electronic states, 2 runs (108 to 114 atoms): 100 to 247 s each on 16 vCPUs (Intel Xeon).", "RPBE single point on a slab, with a search for lower electronic states, 2 runs (108 to 114 atoms): 180 to 208 s each on 16 vCPUs (Intel Xeon).", "rev-vdW-DF2 force constants of an adsorbate by finite differences in the DFT code (114 atoms): 811 s on 16 vCPUs (AMD EPYC)."]}